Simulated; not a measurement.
{"formula": "Ba6Te5Se", "space_group": "C2/m", "property": "phonon spectrum", "method": {"name": "harmonic phonons by finite displacements in r²SCAN+rVV10", "program": "The DFT code for the forces and phonopy 4.13 for the interpolation, with our own scripts for the force constants and sums", "known_error": "In our tests of r²SCAN on insulators without moments, the highest optical frequency at Γ, without any longitudinal shift, was typically 1.3% from the measured one (91 crystals) and the entropy at 298 K 1.2% (62), with nine in ten within about 6 and 4%, but one soft polar mode was 30% too low."}, "notes": ["The force constants are from frozen waves at 6 distinct wavevectors, on a superlattice that is at least 17 Å across.", "The LO–TO splitting is from Born charges and ε∞ found by perturbation theory with r²SCAN.", "The optical frequencies at Γ are without the shift of the longitudinal modes.", "The sums over the modes are given whether or not the crystal survives to each temperature, and leave out anharmonicity and thermal expansion.", "An instability between the calculated wavevectors could be missed, as could a weak one to a uniform strain.", "The Debye temperature is that of a Debye spectrum with the same mean frequency, and can lie far from the usual one, which rests on the sound waves.", "The dispersion's lines are in the reciprocal axes of the conventional cell, and run from Γ up to the wave that doubles the primitive cell. A point with * is interpolated, which is least sure for the lowest branches, and can make a real mode imaginary. At ζ = 0 the longitudinal modes have their shift for that direction.", "Wavevectors q are in the reciprocal axes of the conventional cell. After ≡ comes the shortest equivalent one.", "The values leave out spin–orbit coupling.", "The remaining notes are on the crystal's structure and ground state.", "The gap in r²SCAN+rVV10 is typically 20 to 30% too narrow, by our tests.", "With spin–orbit coupling a gap in r²SCAN+rVV10 is usually too narrow, so it needn't be nearer the real one than the gap without."], "structure": {"cell": {"a": 8.513, "b": 14.741, "c": 8.51, "beta": 109.49}, "sites": [["Ba", "4i", 0.2583, 0, 0.745], ["Ba", "8j", 0.2434, 0.3381, 0.7448], ["Te", "2a", 0, 0, 0], ["Te", "4g", 0, 0.3308, 0], ["Te", "4h", 0, 0.1664, 0.5], ["Se", "2d", 0, 0.5, 0.5]], "relaxed_in": "r²SCAN+rVV10", "starting_structure": "a calculated one from the Alexandria database"}, "values": {"has_imaginary_modes": false, "highest_frequency_cm-1": 147, "optical_frequencies_at_gamma_cm-1": [57, 60, 60, 62, 63, 64, 65, 68, 71, 73, 83, 85, 86, 86, 87, 88, 90, 92, 94, 95, 96, 101, 102, 102, 105, 106, 107, 108, 109, 110, 110, 111, 119], "highest_longitudinal_frequency_at_gamma_cm-1": 147, "frequencies_at_zone_boundary_cm-1": {"q = (1, 0, 0) ≡ (0, 1, 0)": [34, 34, 43, 43, 53, 55, 60, 61, 65, 65, 69, 69, 71, 72, 72, 83, 86, 87, 89, 89, 92, 93, 95, 98, 100, 103, 105, 107, 108, 108, 109, 110, 112, 118, 129, 136], "q = (1/2, 1/2, 0)": [36, 37, 49, 51, 53, 55, 56, 59, 63, 69, 69, 73, 73, 75, 76, 79, 80, 82, 86, 95, 96, 98, 99, 100, 102, 102, 103, 105, 106, 106, 108, 110, 113, 114, 128, 134], "q = (1/2, 1/2, 1/2)": [41, 42, 43, 44, 46, 47, 49, 50, 62, 66, 70, 71, 74, 81, 82, 83, 84, 85, 86, 93, 93, 96, 96, 99, 101, 101, 105, 107, 108, 109, 110, 110, 114, 118, 124, 128], "q = (1, 0, 1/2) ≡ (0, 1, 1/2)": [41, 43, 44, 44, 52, 54, 56, 56, 57, 59, 65, 69, 76, 79, 82, 83, 88, 91, 91, 92, 93, 94, 97, 100, 100, 101, 103, 104, 104, 107, 112, 114, 116, 118, 119, 123], "q = (0, 0, 1/2)": [44, 45, 46, 46, 57, 60, 61, 62, 62, 62, 64, 65, 66, 69, 82, 82, 86, 89, 89, 90, 94, 95, 97, 98, 101, 101, 103, 104, 105, 105, 107, 110, 111, 111, 138, 141]}, "dispersion_cm-1": {"(ζ, 0, 0)": {"ζ = 0": [0, 0, 0, 57, 59, 60, 62, 63, 64, 65, 69, 71, 73, 84, 85, 86, 86, 87, 88, 90, 91, 94, 95, 97, 101, 102, 105, 106, 106, 107, 109, 110, 110, 111, 119, 147], "ζ = 1/2*": [42, 43, 45, 46, 54, 55, 57, 60, 60, 63, 65, 65, 69, 78, 82, 83, 88, 89, 91, 92, 93, 93, 97, 100, 100, 102, 102, 103, 106, 108, 108, 110, 114, 116, 120, 139], "ζ = 1": [34, 34, 43, 43, 53, 55, 60, 61, 65, 65, 69, 69, 71, 72, 72, 83, 86, 87, 89, 89, 92, 93, 95, 98, 100, 103, 105, 107, 108, 108, 109, 110, 112, 118, 129, 136]}, "(0, ζ, 0)": {"ζ = 0": [0, 0, 0, 57, 59, 60, 62, 63, 64, 65, 68, 71, 73, 83, 85, 86, 87, 88, 88, 90, 91, 94, 95, 96, 102, 102, 105, 105, 107, 108, 108, 110, 110, 111, 119, 147], "ζ = 1/2*": [18, 29, 37, 48, 50, 57, 59, 61, 64, 65, 67, 72, 74, 75, 83, 83, 85, 89, 90, 90, 91, 94, 96, 99, 100, 102, 106, 107, 108, 109, 110, 111, 111, 115, 116, 144], "ζ = 1": [34, 34, 43, 43, 53, 55, 60, 61, 65, 65, 69, 69, 71, 72, 72, 83, 86, 87, 89, 89, 92, 93, 95, 98, 100, 103, 105, 107, 108, 108, 109, 110, 112, 118, 129, 136]}, "(0, 0, ζ)": {"ζ = 0": [0, 0, 0, 57, 59, 60, 62, 63, 64, 65, 69, 71, 73, 83, 85, 86, 86, 87, 88, 90, 91, 94, 95, 100, 101, 102, 103, 105, 106, 108, 109, 110, 110, 111, 119, 147], "ζ = 1/4*": [24, 24, 32, 58, 58, 59, 61, 61, 64, 64, 66, 67, 68, 82, 84, 85, 88, 89, 89, 91, 93, 93, 95, 95, 101, 101, 103, 105, 105, 107, 107, 109, 110, 112, 129, 145], "ζ = 1/2": [44, 45, 46, 46, 57, 60, 61, 62, 62, 62, 64, 65, 66, 69, 82, 82, 86, 89, 89, 90, 94, 95, 97, 98, 101, 101, 103, 104, 105, 105, 107, 110, 111, 111, 138, 141]}}, "density_of_states": {"bin_width_cm-1": 10, "percent_of_modes": [0, 0, 1, 3, 7, 9, 11, 8, 13, 14, 20, 7, 3, 2, 1]}, "mean_frequency_cm-1": 84, "mean_frequency_by_element_cm-1": {"Ba": 82, "Te": 84, "Se": 98}, "debye_temperature_of_the_mean_frequency_K": 161, "widest_gap_cm-1": 0, "zero_point_energy_meV_per_atom": 15.6, "vibrational_free_energy_meV_per_atom": {"50 K": 14, "100 K": 5, "200 K": -28, "298 K": -73, "600 K": -257, "1000 K": -561}, "vibrational_entropy_J_per_K_mol_atoms": {"50 K": 9.9, "100 K": 23.2, "200 K": 39.4, "298 K": 49.1, "600 K": 66.4, "1000 K": 79.1}, "isochoric_heat_capacity_J_per_K_mol_atoms": {"50 K": 15.6, "100 K": 21.9, "200 K": 24.1, "298 K": 24.6, "600 K": 24.9, "1000 K": 24.9}, "isochoric_specific_heat_at_298_K_J_per_g_K": 0.191, "mean_on_site_force_constant_N_per_m": {"Ba": 60, "Te": 58, "Se": 46}, "rms_displacement_along_one_axis_at_298_K_Å": {"Ba": 0.114, "Te": 0.115, "Se": 0.118}, "rms_displacement_along_one_axis_at_0_K_Å": {"Ba": 0.042, "Te": 0.042, "Se": 0.049}, "rms_displacement_by_axis_at_298_K_Å": {"Ba": {"a": 0.114, "b": 0.114, "c": 0.114}, "Te": {"a": 0.115, "b": 0.115, "c": 0.115}, "Se": {"a": 0.118, "b": 0.118, "c": 0.118}}}, "ground_state": {"method": "r²SCAN+rVV10", "program": "dft", "energy_above_hull_meV_per_atom": 9, "magnetic_order": "none"}, "notes_on_the_results": {"notes": ["The zone's boundary is listed only where a wave doubles the cell. The softest mode there has 50% of its kinetic energy on Ba and 50% on Te.", "The spectrum has no gap wider than 6 cm⁻¹."]}, "run_times": {"this_property": ["r²SCAN+rVV10 single point, 99 runs: from 12 s (12 atoms, 4×4×4 k-mesh) to 42 s (24 atoms, 32 k-points) on 16 vCPUs, summing to 47 min.", "r²SCAN DFPT permittivity and Born charges with their ground state (12 atoms, 36 k-points, further k-points of its own for the field's response): 55 s on 16 vCPUs (AMD EPYC).", "phonopy, phonon spectrum and thermal properties from given force constants (12 atoms): 4 s on 4 vCPUs (AMD EPYC).", "phonopy, phonon density of states from given force constants (12 atoms): 3 s on 4 vCPUs (AMD EPYC).", "phonopy, phonon dispersion from given force constants (12 atoms): 2 s on 4 vCPUs (AMD EPYC).", "Together these used 13 vCPU-hours."]}}